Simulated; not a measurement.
{"film": "amorphous InGaZnO₄", "defect": "one added H", "method": "Plane-wave PAW DFT in VASP 6.6.1, with the potentials In_d, Ga_d_GW, Zn, O and H, at 450 eV, in a periodic amorphous cell of about 72 metal atoms, made self-consistent at the one k-point (¼, ¼, ¼). Each run begins with a rough one in PBEsol, which in a charged cell gives a BRMIX warning, as it starts from neutral atoms. Every run is a single point at a structure that r²SCAN relaxed in our DFT code, in a cell that a learned potential had quenched. A defect's structure is a minimum from a search about one site. It needn't be the lowest there, nor its charge the stable one. The cell has one defect for about 100 O, and a uniform background cancels any charge. Its O are matched to the perfect film's by the least movement, which also names any vacant site, and a distance from the defect is from the nearest of that site and its H. r²SCAN and LAK are meta-GGAs, and HSE06 is a screened hybrid. A quadrupole coupling, as NMR sees it, is C_Q = eQV_zz/h, where V_zz is the largest principal value in size of the electric field gradient at the nucleus, with the atoms at rest and no spin. η is that tensor's asymmetry, from 0 to 1, and near 1 the sign of C_Q means little. Q is 2.85783 for ²H, −25.58 for ¹⁷O, 772 for ¹¹⁵In, 107 for ⁷¹Ga and 122 for ⁶⁷Zn, in mb (Pyykkö, Mol. Phys. 116, 1328, 2018), the last good to 8%. The cores are frozen, so their polarisation is left out. The atoms described are any H, any hydroxyl's O, the nearest metal to any H on metal and, where electrons are trapped, the nearby metal or pair of metals whose spheres gain most s electrons in r²SCAN. Beside an H, those must also match the metals that hold the electrons in our DFT code. If that leaves no O or no metal, the most changed one is added, which is that within 4 Å whose 1s level the defect moves most, up or down. In, Ga and Zn count as bonded to O within 2.65, 2.35 and 2.5 Å, and to H within 2.45, 2.2 and 2.25, and H to O within 1.3.", "film's_making": "The film is modelled by 8 cubic, periodic and stoichiometric cells of 168 atoms, with no surface and no hydrogen of their own. A learned potential cooled each from a melt, at 10 K/ps from 1,900 to 700 K, at no pressure. r²SCAN relaxed the cells to zero pressure, though a cube keeps a shear stress of about 1 GPa, and aged them: it put a vacancy (neutral, and +2) or a proton at each O, or a hydride beside each metal atom, relaxed, undid that and relaxed again, and kept any form that was over 0.04 eV lower with no O–O or metal–metal bond. A wider search can still find lower ones. A sputtered or ALD film isn't made so, and its structure may differ.", "known_errors": "Against PySCF's r²SCAN with all electrons in 11 small molecules, the gradients at In, Ga and Zn were on average 10 to 12% too small with the usual potentials, and 2 to 4% with semicore ones, which free the next s and p shells. With either they were about 4% too small at O, and 3% too large at H. In four cells of amorphous InGaZnO₄, semicore potentials raised In's by 10%, Ga's by 9% and Zn's by 4%. No value here is corrected for that. In five defects' cells with the usual potentials, a cutoff of 600 eV or four k-points moved an element's in r²SCAN by under 1% on average. No larger cell was tried, and no second code has repeated a film.", "lab_check": "Against seven measured couplings of Zn, Ga and O in crystalline oxides and hydroxides, r²SCAN's median miss was 20%, which misses our bar of 15%, LAK's 20% and HSE06's 18%. r²SCAN's were 20 to 26% too small at three Ga, 43% at the one Zn, and up to 17% too large at three O. With semicore potentials, which we tried afterwards, its median miss was 18%. We found none at In or H, or in a film.", "series": "Quadrupole couplings: added H atoms in amorphous InGaZnO₄", "cell": {"name": "cell 4, site 162", "atoms_with_no_defect": "In24 Ga24 Zn24 O96", "side_Å": 12.96, "film's_density_g/cm³": 5.84}, "charge": "+1", "hydrogen_is": "a hydroxyl", "atoms_within_4_Å_of_the_defect_or_described_below,_by_their_numbers_in_this_cell,_xyz_in_Å": "H 168: 0.00 0.00 0.00; O 164: -0.31 0.92 0.12; O 112: 0.62 -1.08 -1.31; In 5: -0.85 0.15 -2.17; O 159: 2.15 0.02 0.95; Ga 39: 1.43 1.90 0.39; In 7: -0.85 0.66 2.28; Ga 27: 2.37 -0.54 -0.85; O 157: -0.46 -1.39 2.33; O 73: -2.57 -0.20 -1.07; Ga 26: 0.42 -2.78 -0.66; O 114: 2.33 1.26 -1.26; O 79: -1.33 -2.89 -0.01; O 158: 0.78 2.14 2.23; Ga 42: -2.91 1.40 -0.23; In 6: 1.65 -1.57 2.41; O 162: 1.83 -2.78 0.55; O 123: -2.69 1.35 1.59; O 138: 0.84 3.53 -0.35; O 126: 0.10 1.60 -3.30; Ga 41: -1.48 -2.96 1.94; O 77: -2.33 2.80 -1.27; In 4: -3.31 -2.15 -0.43", "nuclei": [{"nucleus": "²H of atom 168", "is": "a hydroxyl's H", "neighbours_(and_how_many_O_each_metal_has)": "nearest O at 0.981 and 1.80 Å; its O has Ga at 2.02 Å (6 O), In at 2.23 Å (5 O), In at 2.48 Å (5 O)", "C_Q_MHz": {"r²SCAN": 0.241, "LAK": 0.24, "HSE06": 0.243}, "η": {"r²SCAN": 0.04, "LAK": 0.04, "HSE06": 0.03}}, {"nucleus": "¹⁷O of atom 164", "is": "a hydroxyl's O", "neighbours_(and_how_many_O_each_metal_has)": "Ga at 2.02 Å (6 O), In at 2.23 Å (5 O), In at 2.48 Å (5 O); H at 0.981 Å", "from_the_defect_Å": 0.98, "in_the_perfect_film": "Ga at 1.93 Å (6 O), In at 2.16 Å (5 O), In at 2.19 Å (5 O)", "moved_from_there_Å": 0.23, "in_the_perfect_film_in_r²SCAN": {"C_Q_MHz": 4.18, "η": 0.33}, "C_Q_MHz": {"r²SCAN": -4.83, "LAK": -5.23, "HSE06": -4.78}, "η": {"r²SCAN": 0.28, "LAK": 0.25, "HSE06": 0.28}}, {"nucleus": "¹¹⁵In of atom 5", "is": "the most changed metal within 4 Å", "neighbours": "O at 2.07, 2.07, 2.10, 2.12 and 2.48 Å; nearest metal In at 2.98 Å", "from_the_defect_Å": 2.34, "in_the_perfect_film": "O at 2.06, 2.10, 2.11, 2.19 and 2.21 Å; nearest metal Ga at 3.01 Å", "moved_from_there_Å": 0.28, "in_the_perfect_film_in_r²SCAN": {"C_Q_MHz": -127, "η": 0.63}, "C_Q_MHz": {"r²SCAN": -242, "LAK": -238, "HSE06": -258}, "η": {"r²SCAN": 0.38, "LAK": 0.37, "HSE06": 0.37}}], "other_atoms_within_4_Å": {"columns": "the atom (and its neighbours), its distance from the defect in Å, C_Q in MHz in the perfect film in r²SCAN, the same here in r²SCAN, LAK and HSE06, and η here in r²SCAN", "rows": ["O 112 (InGa2) 1.80 5.23 4.71 4.35 4.93 0.21", "O 159 (InGa2Zn) 2.36 -2.45 -2.35 -2.33 2.38 0.96", "Ga 39 (6 O) 2.42 -6.5 6.3 6.4 6.6 0.44", "In 7 (5 O) 2.52 -114 99 97 104 0.70", "Ga 27 (4 O) 2.58 -19.3 -21.9 -22.0 -23.0 0.41", "O 157 (In2Ga) 2.75 5.27 5.35 4.99 5.61 0.57", "O 73 (In2Ga) 2.79 5.42 6.00 5.57 6.26 0.06", "Ga 26 (4 O) 2.88 -12.4 -13.1 -13.0 -13.6 0.72", "O 114 (InGa2) 2.93 2.82 3.43 3.27 3.58 0.64", "O 79 (InGa2Zn) 3.18 3.52 3.75 3.52 3.90 0.68", "O 158 (In2Ga2) 3.19 -1.23 -1.37 -1.34 -1.36 0.59", "Ga 42 (4 O) 3.24 19.8 15.7 15.7 16.1 0.38", "In 6 (6 O) 3.32 131 133 132 138 0.56", "O 162 (InGaZn) 3.37 -3.00 -3.07 -2.97 -3.18 0.53", "O 123 (InGa2) 3.40 4.78 5.05 4.62 5.34 0.17", "O 138 (In2Ga) 3.65 3.48 4.09 3.74 4.36 0.13", "O 126 (In3) 3.67 4.62 4.89 4.40 5.20 0.66", "Ga 41 (5 O) 3.83 9.1 10.4 10.5 10.9 0.81", "O 77 (In2Ga) 3.86 5.38 5.01 4.63 5.27 0.71", "In 4 (6 O, was 5 O) 3.97 241 257 255 271 0.99"]}, "run_times": ["r²SCAN ground state, with core levels and field gradients, in VASP, 2 runs (168 to 169 atoms): 470 to 1,881 s each on 16 vCPUs (Intel Xeon).", "LAK ground state, with core levels and field gradients, in VASP (169 atoms): 802 s on 16 vCPUs (AMD EPYC).", "HSE06 ground state, with core levels and field gradients, in VASP (169 atoms): 3,381 s on 16 vCPUs (Intel Xeon)."]}